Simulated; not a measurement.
{"formula": "Sr2Ag2Au4Al", "space_group": "I4/mmm", "property": "Mössbauer parameters", "of": {"nucleus": "197Au"}, "method": {"name": "r²SCAN", "program": "dft", "known_error": "Those of linear gold(I) were 11 to 38% too small, and those of square-planar gold(III) up to 1.9 mm/s off, most of all where the measured one is near zero."}, "notes": ["Spin–orbit coupling is left out, which can move the gradients at and beside Au. In our tests it moved some heavy elements' by next to nothing, and Bi's in Bi₂Se₃ by over half.", "The line was fitted to shifts from −1.47 to +2.45 mm/s, so one outside that range may be further off."], "structure": {"cell": {"a": 6.693, "c": 9.004}, "sites": [["Sr", "4d", 0, 0.5, 0.25], ["Ag", "4e", 0, 0, 0.2921], ["Au", "8h", 0.2707, 0.2707, 0], ["Al", "2a", 0, 0, 0]], "relaxed_in": "r²SCAN", "starting_structure": "a calculated one from the Alexandria database"}, "values": {"sites": {"Au": {"isomer_shift_mm_per_s": null, "quadrupole_splitting_mm_per_s": -1.8, "Vzz_1e21_V_per_m2": -17.0, "asymmetry": 0.04, "Vzz_axis": "at right angles to c (towards a neighbouring Al)"}}}, "ground_state": {"method": "r²SCAN", "program": "dft", "energy_above_hull_meV_per_atom": 94, "magnetic_order": "none"}, "notes_on_the_results": {"notes": ["The parameters are for atoms at rest. Velocities are for the γ ray of 77.3 keV. The splitting has the sign of eQVzz, for the ground level's tabulated quadrupole moment Q of +547 mb (Stone, IAEA, INDC(NDS)-0833, 2021).", "At Au the isomer shift comes out as +5.59 mm/s.", "By Löwdin's projections in the DFT code, Au's d orbitals hold 9.72 electrons, and dxy + dx²−y² − (dxz + dyz)/2 − dz² is +0.04, with z along the axis of Vzz. These counts move charge from anions to cations, so they compare only between sites with like neighbours, and to about 0.03 electron. A positive imbalance makes Vzz more positive, but uneven p orbitals, which aren't counted, often outweigh it.", "The isomer shift is against a source in Pt, from the density at the nucleus by a straight line that is fitted to the measured shifts of 12 sites. It misses those by nearly a fifth of their range, so the shift isn't given as a value."]}, "run_times": {"this_property": ["r²SCAN single point with electric field gradients (9 atoms, 2,000 k-points): 2.0 min on 4 vCPUs (Intel Xeon).", "r²SCAN single point with electric field gradients on a coarser k-mesh as a check (9 atoms, 10×10×10 k-mesh): 79 s on 4 vCPUs (Intel Xeon).", "r²SCAN single point (9 atoms, 432 k-points): 36 s on 4 vCPUs (Intel Xeon).", "Together these used 16 vCPU-minutes."]}}